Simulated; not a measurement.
{"formula": "Ba2ZnP2", "space_group": "Ibam", "property": "effective masses", "method": {"name": "r²SCAN+rVV10 without spin–orbit coupling or phonons, as the bare bands' conductivity masses, averaged over each edge's carriers at 300 K", "program": "The DFT code and BoltzTraP2 26.3.1", "known_error": "In our tests against HSE06 with spin–orbit coupling, r²SCAN's mean masses were 8% off for the electrons of 12 semiconductors and 13% off for the holes of nine, which were mostly too light."}, "notes": ["A carrier's mass is the harmonic mean over directions.", "The distance to the next band is the least at one k-point, among the states within 0.1 eV of the edge.", "Coordinates of k are in the reciprocal axes of the conventional cell."], "caution": "The crystal's structure or ground state is in some doubt; see the notes after the results.", "values": {"electron_mass_mₑ": 0.49, "electron_masses_by_direction_mₑ": {"along c": 0.27, "along b": 0.74, "along a": 0.91}, "electron_density_of_states_mass_mₑ": 0.55, "effective_density_of_conduction_states_at_300_K_per_cm3": 1e+19, "conduction_bottom_at": "zone-boundary point k = (0, 1, 0)", "distance_to_the_next_conduction_band_eV": 0.11, "hole_mass_mₑ": 0.55, "hole_masses_by_direction_mₑ": {"along c": 0.2, "along a": 2.7, "along b": 25}, "hole_density_of_states_mass_mₑ": 2.8, "effective_density_of_valence_states_at_300_K_per_cm3": 1.2e+20, "valence_top_at": "near k = (0.48, 0, 0)", "distance_to_the_next_valence_band_eV": 0.02}, "structure": {"cell": {"a": 6.747, "b": 13.142, "c": 6.366}, "sites": [["Ba", "8j", 0.1922, 0.36, 0], ["Zn", "4a", 0, 0, 0.25], ["P", "8j", 0.1978, 0.1052, 0]], "relaxed_in": "r²SCAN+rVV10", "starting_structure": "a calculated one, made by putting other elements into a structure from the Materials Project or the Crystallography Open Database and relaxing it with the learned potential PET-OMat"}, "ground_state": {"method": "r²SCAN+rVV10", "program": "dft", "energy_above_hull_meV_per_atom": 0, "magnetic_order": "none"}, "notes_on_the_results": {"notes": ["The remaining notes are on the crystal's structure and ground state.", "At its size, the gap in r²SCAN+rVV10 is typically 20 to 40% too narrow, by our tests, and can be under half the real one."]}, "run_times": {"this_property": ["r²SCAN+rVV10 single point with band energies, 6 runs (10 atoms, 75 k-points): from 5 s (bands at 40 k-points) to 13 s (bands at 200 k-points) on 16 vCPUs (AMD EPYC), summing to 61 s.", "r²SCAN+rVV10 single point with band energies (10 atoms, 75 k-points, bands at 1 k-point): 7 s on 4 vCPUs (AMD EPYC).", "BoltzTraP2, band interpolation and Boltzmann transport (10 atoms, 5 bands, 705 irreducible k-points): 15 s on 4 vCPUs (AMD EPYC).", "Together these used 18 vCPU-minutes."]}}